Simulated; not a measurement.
{"formula": "C7H4N4O3Zn", "space_group": "P2_1/c", "property": "relaxed structure and formation energy", "method": {"name": "r²SCAN+rVV10", "program": "dft", "known_error": "On molecular and organic crystals with hydrogen in our tests, none with a Hubbard U, it put 14 formation energies 0.1 eV per atom below their measured enthalpies, and made volumes 5% too small, on average. Its competing phases and elements may have used any of our builds. Put on one zero, their energies agreed within 0.13 meV per atom in nine of ten, but about one magnetic run in fifty ended in another state."}, "notes": ["The hull is built from a list of measured and predicted phases of these elements, in the same method. Most of those were relaxed by a learned potential and then loosely by DFT, which in a few left the potential's cell as it was.", "The formation energy leaves out zero-point energy, which matters with so much hydrogen.", "An organic compound can lie far above the hull and still keep, since its bonds change only over high barriers.", "The groups are judged by their atoms' distances, and leave out bonds to metals.", "A label such as C1 counts that element's sites, in the structure's order.", "The formation energy is relative to hcp Zn, graphite, O₂ molecules, N₂ molecules and H₂ molecules.", "Our list of phases has no other structure of this formula, so none was compared.", "The gap in r²SCAN+rVV10 is typically 20 to 30% too narrow, by our tests."], "values": {"formation_energy_eV_per_atom": -0.408, "energy_above_hull_meV_per_atom": 140, "cohesive_energy_eV_per_atom": 5.29, "band_gap_eV": 3.75, "gap_is_direct": true, "least_direct_gap_eV": 3.75, "density_g_per_cm3": 2.29, "volume_Å3_per_atom": 9.82, "magnetic_order": "none", "covalent_groups_of_non_metals_per_formula_unit": {"C7H4N4O3": 1}, "dimensions_of_bonding": 3, "is_polar": false, "nearest_neighbours_Å": {"C–H": 1.08, "C–O": 1.23, "C–N": 1.3, "Zn–N": 1.95}, "neighbours": {"Zn": "2 N at 1.95 Å and 2 O at 1.97 Å [ZnN₂O₂ tetrahedron, angles 97 to 121°]", "C1 and C4": "1 H at 1.08 to 1.09 Å and 2 N at 1.30 to 1.37 Å (N–C–N 114 to 125°)", "C2": "2 N at 1.35 and 1.37 Å and 1 C at 1.39 Å", "C3": "1 N at 1.37 Å and 2 C at 1.39 and 1.42 Å", "C5": "1 O at 1.23 Å, 1 N at 1.42 Å and 1 C at 1.42 Å", "C6": "2 O at 1.26 Å (123° apart) and 1 C at 1.52 Å", "C7": "2 H at 1.09 Å (108° apart), 1 N at 1.45 Å and 1 C at 1.52 Å (N–C–C 113°)", "O1 and O2": "1 C at 1.26 Å and 1 Zn at 1.97 Å (C–O–Zn 116 to 133°)", "O3": "1 C at 1.23 Å", "N1 and N2": "2 C at 1.34 to 1.37 Å (105° apart) and 1 Zn at 1.95 Å", "N3": "2 C at 1.30 and 1.35 Å (113° apart)", "N4": "3 C (1 at 1.37, 1 at 1.42 and 1 at 1.45 Å)", "H1, H2, H3 and H4": "1 C at 1.08 to 1.09 Å"}, "lowest_mixture_of_other_formulas": [{"formula": "C3H6N6", "space_group": "P2_1/c", "share_of_atoms": 0.526, "formation_energy_eV_per_atom": -0.23}, {"formula": "ZnCO3", "space_group": "R-3c", "share_of_atoms": 0.263, "formation_energy_eV_per_atom": -1.623, "structure_is_from": "the Materials Project"}, {"formula": "C", "share_of_atoms": 0.21}], "energy_above_that_mixture_meV_per_atom": 140}, "structure": {"cell": {"a": 9.161, "b": 10.015, "c": 8.663, "beta": 110.17}, "sites": [["Zn", "4e", 0.1669, 0.1916, 0.3431], ["C", "4e", 0.0066, 0.058, 0.7353], ["C", "4e", 0.1159, 0.7076, 0.9395], ["C", "4e", 0.1845, 0.5838, 0.991], ["C", "4e", 0.2834, 0.6867, 0.6526], ["C", "4e", 0.3105, 0.5697, 0.1418], ["C", "4e", 0.3607, 0.1857, 0.1594], ["C", "4e", 0.486, 0.699, 0.3699], ["O", "4e", 0.2359, 0.1929, 0.0387], ["O", "4e", 0.3648, 0.1645, 0.304], ["O", "4e", 0.3784, 0.0327, 0.7067], ["N", "4e", 0.0063, 0.1894, 0.7036], ["N", "4e", 0.1052, 0.0104, 0.3778], ["N", "4e", 0.1653, 0.6746, 0.5166], ["N", "4e", 0.3531, 0.6958, 0.2183], ["H", "4e", 0.0873, 0.0119, 0.8444], ["H", "4e", 0.3344, 0.5983, 0.7231], ["H", "4e", 0.4775, 0.6182, 0.4509], ["H", "4e", 0.4866, 0.707, 0.9331]], "relaxed_in": "r²SCAN+rVV10", "before_relaxation": {"source": "a measured one from the Crystallography Open Database", "space_group": "P2_1/c", "cell": {"a": 9.254, "b": 10.192, "c": 8.892, "beta": 111.41}, "sites": [["Zn", "4e", 0.1665, 0.194, 0.3473], ["C", "4e", 0.0035, 0.0565, 0.7418], ["C", "4e", 0.1184, 0.7032, 0.9304], ["C", "4e", 0.185, 0.582, 0.9826], ["C", "4e", 0.2849, 0.6918, 0.6406], ["C", "4e", 0.313, 0.5704, 0.1323], ["C", "4e", 0.357, 0.1916, 0.1688], ["C", "4e", 0.4883, 0.6982, 0.3583], ["O", "4e", 0.2332, 0.1994, 0.0478], ["O", "4e", 0.3628, 0.1768, 0.3089], ["O", "4e", 0.3838, 0.0289, 0.6945], ["N", "4e", 0.0046, 0.1859, 0.7118], ["N", "4e", 0.1063, 0.0116, 0.3709], ["N", "4e", 0.1658, 0.6793, 0.5074], ["N", "4e", 0.3549, 0.6939, 0.2069], ["H", "4e", 0.0756, 0.0168, 0.836], ["H", "4e", 0.3274, 0.6134, 0.6973], ["H", "4e", 0.4823, 0.6237, 0.4272], ["H", "4e", 0.4847, 0.7196, 0.9163]]}}, "measured": ["Measured at 291 K: a = 9.254 Å, b = 10.192 Å, c = 8.892 Å and β = 111.41° (Yuan et al., Crystal Growth & Design, 2013; COD 4508457). The relaxed volume is 4.5% smaller. In the measured cell, the relaxed fractional coordinates put every atom but H within 0.14 Å of its measured place, and every H within 0.27 Å. A measured place of H is often rough, above all where it was found with X-rays, which hardly see H and put it too near the atom that it is bonded to."], "notes_on_the_results": {"notes": ["DFT reaches this structure both by itself and after a learned potential has taken the relaxation's first steps. No distortion of lower symmetry was looked for, except any that an order of spins or orbitals brings, so the crystal may be unstable against one.", "No moments survive from a start with parallel spins.", "The band gap is direct, at the zone-boundary point k = (0.5, 0, 0). Here k is in the reciprocal axes of the conventional cell."]}, "run_times": {"relaxation_and_ground_state": ["The learned potential PET-MAD, first guess at the structure, which DFT may not use (76 atoms): 50 s on 4 vCPUs (AMD EPYC).", "r²SCAN+rVV10 single point, 3 runs (76 atoms): from 19 s (16 k-points, spin-polarised) to 21 s (48 k-points) on 16 vCPUs (AMD EPYC), summing to 59 s.", "r²SCAN+rVV10 relaxation, 3 runs (76 atoms): from 13 s (16 k-points, 2 steps) to 39 s (16 k-points, 12 steps) on 16 vCPUs (AMD EPYC), summing to 77 s.", "r²SCAN+rVV10 single point with band energies, 3 runs (76 atoms, 16 k-points): from 21 s (bands at 17 k-points) to 40 s (bands at 61 k-points) on 16 vCPUs (AMD EPYC), summing to 85 s.", "Together these used 62 vCPU-minutes."]}}